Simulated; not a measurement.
{"material": "amorphous Al₀.₈Ta₀.₂O₁.₇ on Si", "family": "amorphous insulators on silicon, germanium and other cubic channels", "design": {"channel": "Si", "host": "Al", "guest": "Ta", "share": 0.2, "nitrogen": 0}, "what": "one periodic stack of amorphous Al₀.₈Ta₀.₂O₁.₇ and Si(001), with two interfaces", "formula": "Al40Ta10O101Si88", "method": "A stack is periodic, with two abrupt interfaces on Si(001), and has no native oxide, interlayer, hydrogen or fixed charge. The insulator has just enough extra anions to take the electrons of the faces' cut bonds. The insulator was melted and quenched between the faces by the learned potential PET-MAD, with every mass set to 25 u, under restraints that keep the channel whole, its back bonds free of anions, the anions apart and the film unpolarised. Then r²SCAN relaxed it for up to about eight steps at one k-point, with the channel's inner planes held, and lined up the two sides by the potentials at their atoms. The insulator's edges are medians over 6 cells of the glass alone, which PET-MAD quenched and r²SCAN relaxed. They are from PBE0 with 1/ε∞ of exact exchange, in one snapshot of PET-MAD's zero-point and 300 K vibrations. The channel's edges are HSE06's at r²SCAN's lattice, with the valence edge raised as spin–orbit coupling raises r²SCAN's. The code is our DFT code, but for the channel's lattice and spin–orbit shift and the glass's ε∞, which are VASP's.", "check_against_measurements": {"summary": "This method failed its check, against internal photoemission from one group on 12 channels and photoemission from seven groups on silicon. Between channels, a change in the insulator's conduction edge over the channel's valence edge was 0.68 eV off (root mean square), where 0.5 was allowed and predicting no change gives 0.70. A change of insulator was 0.69 eV off for electrons, against 0.64, and 0.87 for holes, against 0.92. Without silica, both were about twice as far off as predicting no change. Against internal photoemission, the conduction edges of insulators other than silica lay 0.5 eV too low on silicon, on average, and 0.5 eV too high on germanium. Barriers for holes were 0.7 eV too high on average, and Al₂O₃'s and HfO₂'s on silicon 0.9 to 2.3 eV too high. Nine of the alloy channels weren't compared, SiGe among them. The channel's gap, which the barrier for electrons subtracts, is unchecked, as are the density, the permittivity and the bonds.", "properties": {}}, "caveats": ["The potential feels no long-range field, and it sets where the ions near the interface end up, and so the interface's dipole. Melting eight pairs again in r²SCAN moved their mean barriers by up to 0.7 eV, and the standard errors leave that out.", "A stack has a gap if r²SCAN gives it over 0.3 eV at its one k-point. The others are averaged in, and the mean is unsound if they are the majority.", "By our own rule, a cell is partly crystallised if its cations' strongest Bragg peak is over half a perfect crystal's. Glassy ones have 0.15 to 0.4 of it, and some lie between.", "The hybrid's gaps of these glasses can miss those of real films by about 2 eV either way. Silica's is 9.9 eV against a measured 8.9 (Afanas'ev and Stesmans, 2000)."], "why_null": "On silicon, melts by this potential put the conduction edges of Al₂O₃, AlN and ZrO₂ 0.9 to 1.7 eV below those from internal photoemission, so such melts' barriers are left null where the cations are mostly Al or mostly Zr.", "against_photoemission": "This very pair wasn't compared. In the check's Al₂O₃ on Si, the insulator's conduction edge over the channel's valence edge is 1.37 eV below the median of 4 series of measurements (whose values span 0.6 eV), and the barrier for holes is 1.87 eV above the median of 6 series of measurements (whose values span 1.0 eV). This design may miss by another amount.", "this_stack": {"electron_barrier_ev": null, "hole_barrier_ev": null, "r2scan_gap_at_one_k_point_ev": 1.073}, "mean_of_all_stacks": {"electron_barrier_ev": null, "hole_barrier_ev": null, "percent_with_a_gap": 60.0}, "partly_crystallised": false, "strongest_bragg_peak_of_the_cations": 0.252, "mean_atom_of_the_channel_faces": {"bonds_to_insulator_anions": 2.0, "bonds_to_insulator_cations": 0.0, "bonds_along_the_face": 0.0, "share_with_under_four_bonds": 0.0}, "largest_force_left_ev_angstrom": 0.058, "quench_ps": 14.1, "structure_from_learned_potential": {"lattice_angstrom": [[10.88, 0.0, 0.0], [0.0, 10.88, 0.0], [0.0, 0.0, 32.325]], "sites_fractional": [["Si", 0.9674, 0.9834, 0.4248], ["Si", 0.2625, 0.2545, 0.4241], ["Si", 0.0055, 0.5081, 0.4172], ["Si", 0.213, 0.7082, 0.4289], ["Si", 0.5181, 0.0113, 0.4171], ["Si", 0.7195, 0.2216, 0.424], ["Si", 0.462, 0.4672, 0.4222], ["Si", 0.7664, 0.7742, 0.4188], ["Si", 0.1238, 0.3664, 0.3799], ["Si", 0.3713, 0.1215, 0.3791], ["Si", 0.1199, 0.87, 0.386], ["Si", 0.3615, 0.618, 0.3817], ["Si", 0.6181, 0.3716, 0.3821], ["Si", 0.868, 0.1236, 0.3804], ["Si", 0.6263, 0.8746, 0.3752], ["Si", 0.8724, 0.6281, 0.3777], ["Si", 0.996, 0.2469, 0.3378], ["Si", 0.2447, 0.9931, 0.3394], ["Si", 0.0015, 0.7524, 0.3375], ["Si", 0.2452, 0.4951, 0.3368], ["Si", 0.4979, 0.2473, 0.3372], ["Si", 0.7499, 0.001, 0.3352], ["Si", 0.4932, 0.7441, 0.3383], ["Si", 0.7457, 0.4971, 0.3384], ["Si", 0.125, 0.125, 0.2945], ["Si", 0.375, 0.375, 0.2945], ["Si", 0.125, 0.625, 0.2945], ["Si", 0.375, 0.875, 0.2945], ["Si", 0.625, 0.125, 0.2945], ["Si", 0.875, 0.375, 0.2945], ["Si", 0.625, 0.625, 0.2945], ["Si", 0.875, 0.875, 0.2945], ["Si", 0.0, 0.0, 0.2524], ["Si", 0.25, 0.25, 0.2524], ["Si", 0.0, 0.5, 0.2524], ["Si", 0.25, 0.75, 0.2524], ["Si", 0.5, 0.0, 0.2524], ["Si", 0.75, 0.25, 0.2524], ["Si", 0.5, 0.5, 0.2524], ["Si", 0.75, 0.75, 0.2524], ["Si", 0.125, 0.375, 0.2104], ["Si", 0.375, 0.125, 0.2104], ["Si", 0.125, 0.875, 0.2104], ["Si", 0.375, 0.625, 0.2104], ["Si", 0.625, 0.375, 0.2104], ["Si", 0.875, 0.125, 0.2104], ["Si", 0.625, 0.875, 0.2104], ["Si", 0.875, 0.625, 0.2104], ["Si", 0.0, 0.25, 0.1683], ["Si", 0.25, 0.0, 0.1683], ["Si", 0.0, 0.75, 0.1683], ["Si", 0.25, 0.5, 0.1683], ["Si", 0.5, 0.25, 0.1683], ["Si", 0.75, 0.0, 0.1683], ["Si", 0.5, 0.75, 0.1683], ["Si", 0.75, 0.5, 0.1683], ["Si", 0.125, 0.125, 0.1262], ["Si", 0.375, 0.375, 0.1262], ["Si", 0.125, 0.625, 0.1262], ["Si", 0.375, 0.875, 0.1262], ["Si", 0.625, 0.125, 0.1262], ["Si", 0.875, 0.375, 0.1262], ["Si", 0.625, 0.625, 0.1262], ["Si", 0.875, 0.875, 0.1262], ["Si", 0.0041, 0.9964, 0.0845], ["Si", 0.2468, 0.2567, 0.086], ["Si", 0.9967, 0.5041, 0.0835], ["Si", 0.251, 0.7513, 0.0842], ["Si", 0.5053, 0.9964, 0.0844], ["Si", 0.7524, 0.2511, 0.0833], ["Si", 0.5082, 0.4965, 0.0852], ["Si", 0.7499, 0.7516, 0.0836], ["Si", 0.1302, 0.3893, 0.0424], ["Si", 0.3817, 0.1328, 0.0488], ["Si", 0.1287, 0.873, 0.0406], ["Si", 0.3881, 0.6304, 0.0464], ["Si", 0.6404, 0.3843, 0.0402], ["Si", 0.8827, 0.1262, 0.0435], ["Si", 0.6356, 0.8837, 0.0396], ["Si", 0.8746, 0.6288, 0.0406], ["Si", 0.0354, 0.2305, 0.0065], ["Si", 0.2437, 0.0282, 0.0081], ["Si", 0.9777, 0.7729, 0.999], ["Si", 0.2829, 0.497, 0.0036], ["Si", 0.4811, 0.2799, 0.0081], ["Si", 0.7818, 0.9937, 0.9972], ["Si", 0.5347, 0.7258, 0.0043], ["Si", 0.7482, 0.5221, 0.9917], ["O", 0.8299, 0.4764, 0.6765], ["O", 0.9904, 0.2802, 0.9605], ["O", 0.4074, 0.6629, 0.8788], ["O", 0.7417, 0.6643, 0.8098], ["O", 0.2443, 0.1937, 0.7039], ["Al", 0.7973, 0.4906, 0.8906], ["Al", 0.8905, 0.3366, 0.8209], ["O", 0.2172, 0.9158, 0.5993], ["O", 0.2793, 0.9974, 0.7833], ["Al", 0.5472, 0.5283, 0.7102], ["O", 0.3628, 0.3613, 0.4363], ["O", 0.9268, 0.3547, 0.878], ["O", 0.4828, 0.816, 0.6501], ["Ta", 0.5491, 0.7097, 0.9089], ["O", 0.5015, 0.042, 0.8193], ["O", 0.4825, 0.1741, 0.7418], ["Al", 0.1387, 0.8618, 0.8044], ["O", 0.6943, 0.2843, 0.9051], ["Al", 0.3661, 0.2797, 0.727], ["O", 0.0064, 0.8384, 0.6133], ["O", 0.8612, 0.0656, 0.5509], ["O", 0.1434, 0.9287, 0.9108], ["O", 0.341, 0.9699, 0.6958], ["O", 0.08, 0.2171, 0.5414], ["O", 0.8815, 0.8844, 0.987], ["O", 0.6973, 0.0731, 0.8662], ["O", 0.1344, 0.8392, 0.7477], ["Al", 0.7691, 0.0526, 0.8165], ["Al", 0.4658, 0.1896, 0.5839], ["Al", 0.4024, 0.6775, 0.8223], ["Ta", 0.2039, 0.9987, 0.7299], ["O", 0.221, 0.4428, 0.5598], ["Al", 0.1387, 0.8694, 0.6444], ["O", 0.0749, 0.3032, 0.8145], ["O", 0.0057, 0.2905, 0.6959], ["Al", 0.4542, 0.9744, 0.657], ["Al", 0.1841, 0.4211, 0.797], ["O", 0.4765, 0.7652, 0.9593], ["O", 0.1082, 0.008, 0.6733], ["O", 0.9156, 0.4296, 0.4492], ["O", 0.9969, 0.054, 0.4678], ["O", 0.6041, 0.8548, 0.8875], ["O", 0.5903, 0.9862, 0.69], ["O", 0.7274, 0.227, 0.702], ["O", 0.2685, 0.7413, 0.4737], ["Al", 0.0137, 0.972, 0.8821], ["O", 0.6588, 0.5899, 0.8961], ["O", 0.6769, 0.5425, 0.7425], ["O", 0.5223, 0.2404, 0.9626], ["Ta", 0.7271, 0.127, 0.5218], ["O", 0.1043, 0.6036, 0.4401], ["O", 0.681, 0.1078, 0.7751], ["O", 0.4673, 0.9342, 0.4557], ["Ta", 0.849, 0.3453, 0.7113], ["O", 0.6739, 0.8057, 0.7426], ["O", 0.3178, 0.3473, 0.7746], ["O", 0.6365, 0.6267, 0.9844], ["Ta", 0.8523, 0.4185, 0.5045], ["O", 0.2616, 0.666, 0.5544], ["Al", 0.0437, 0.1414, 0.8021], ["O", 0.7612, 0.2484, 0.4748], ["O", 0.7223, 0.5211, 0.5112], ["O", 0.1556, 0.6484, 0.8885], ["Al", 0.5434, 0.1916, 0.7956], ["Al", 0.2459, 0.5602, 0.5978], ["O", 0.7608, 0.4327, 0.8371], ["O", 0.2793, 0.7825, 0.8148], ["Al", 0.664, 0.503, 0.7981], ["O", 0.8368, 0.2957, 0.5476], ["Al", 0.0542, 0.6798, 0.7597], ["Al", 0.5452, 0.003, 0.8711], ["O", 0.4525, 0.3228, 0.6098], ["O", 0.7416, 0.0622, 0.9552], ["Ta", 0.1026, 0.188, 0.6618], ["Al", 0.3075, 0.0056, 0.5655], ["Al", 0.4596, 0.4353, 0.6443], ["O", 0.8685, 0.3761, 0.7671], ["O", 0.0178, 0.7045, 0.9577], ["O", 0.6978, 0.72, 0.4585], ["O", 0.2699, 0.5585, 0.9581], ["O", 0.7838, 0.8911, 0.8166], ["Al", 0.7754, 0.1377, 0.9093], ["Al", 0.2117, 0.2845, 0.5672], ["Ta", 0.2858, 0.0222, 0.9099], ["Al", 0.6265, 0.1143, 0.7227], ["O", 0.0721, 0.0967, 0.7523], ["O", 0.94, 0.1099, 0.8997], ["Al", 0.8728, 0.7428, 0.8372], ["Ta", 0.0496, 0.2704, 0.9068], ["O", 0.2122, 0.1909, 0.4658], ["Al", 0.7718, 0.6764, 0.7283], ["Al", 0.1156, 0.1093, 0.4984], ["O", 0.3601, 0.5645, 0.6352], ["Al", 0.7434, 0.5799, 0.6451], ["O", 0.1582, 0.9856, 0.5312], ["O", 0.4328, 0.4268, 0.9094], ["O", 0.2202, 0.7523, 0.6666], ["O", 0.5054, 0.8019, 0.8089], ["O", 0.6158, 0.1163, 0.4356], ["Al", 0.6128, 0.62, 0.4877], ["Ta", 0.273, 0.5311, 0.8991], ["Al", 0.5938, 0.807, 0.6934], ["O", 0.1963, 0.2658, 0.6221], ["Ta", 0.521, 0.2812, 0.9047], ["O", 0.8999, 0.6135, 0.8759], ["Al", 0.5279, 0.8905, 0.5026], ["O", 0.0158, 0.752, 0.8088], ["O", 0.3951, 0.9022, 0.5356], ["O", 0.0257, 0.736, 0.5438], ["O", 0.936, 0.8335, 0.8817], ["Al", 0.1082, 0.5883, 0.5427], ["O", 0.8052, 0.4818, 0.9481], ["O", 0.3216, 0.994, 0.9659], ["O", 0.0866, 0.5877, 0.6011], ["O", 0.8193, 0.6264, 0.6021], ["O", 0.9248, 0.6711, 0.7314], ["O", 0.6601, 0.9757, 0.5106], ["O", 0.5128, 0.5205, 0.4648], ["O", 0.3708, 0.3776, 0.9996], ["O", 0.4621, 0.1096, 0.9033], ["Al", 0.3511, 0.747, 0.5193], ["Al", 0.0904, 0.8735, 0.5639], ["Al", 0.0093, 0.6995, 0.9046], ["O", 0.5764, 0.356, 0.7846], ["O", 0.1921, 0.1631, 0.8952], ["O", 0.7171, 0.709, 0.6771], ["O", 0.2909, 0.4765, 0.8381], ["O", 0.374, 0.928, 0.8707], ["O", 0.602, 0.1817, 0.5547], ["Al", 0.3707, 0.7059, 0.6666], ["O", 0.9737, 0.1721, 0.6224], ["O", 0.5001, 0.555, 0.8082], ["Al", 0.4326, 0.4039, 0.8119], ["O", 0.5984, 0.5091, 0.6561], ["O", 0.1389, 0.1278, 0.9925], ["Al", 0.9598, 0.69, 0.5956], ["O", 0.5146, 0.7268, 0.5127], ["O", 0.4321, 0.0502, 0.6101], ["Al", 0.9437, 0.1924, 0.5706], ["O", 0.0753, 0.9992, 0.8312], ["O", 0.4762, 0.2745, 0.8446], ["O", 0.9874, 0.4978, 0.5243], ["O", 0.866, 0.8762, 0.4358], ["Al", 0.662, 0.8002, 0.7959], ["O", 0.1618, 0.3989, 0.9081], ["O", 0.4371, 0.4052, 0.6994], ["O", 0.1326, 0.5458, 0.7702], ["O", 0.8873, 0.1656, 0.8171], ["O", 0.4716, 0.6723, 0.7093], ["Al", 0.3897, 0.9208, 0.8139], ["O", 0.3253, 0.1702, 0.5547]]}, "structure_after_r2scan": {"lattice_angstrom": [[10.88, 0.0, 0.0], [0.0, 10.88, 0.0], [0.0, 0.0, 32.325]], "sites_fractional": [["Si", 0.9718, 0.9819, 0.4223], ["Si", 0.2669, 0.2535, 0.4221], ["Si", 0.009, 0.5079, 0.4141], ["Si", 0.2153, 0.7078, 0.4246], ["Si", 0.5214, 0.0095, 0.4159], ["Si", 0.7227, 0.2194, 0.4216], ["Si", 0.4664, 0.4646, 0.4198], ["Si", 0.7716, 0.7728, 0.4168], ["Si", 0.1274, 0.3648, 0.3789], ["Si", 0.3744, 0.1197, 0.3784], ["Si", 0.1231, 0.87, 0.3843], ["Si", 0.3655, 0.6165, 0.3805], ["Si", 0.6216, 0.3701, 0.3807], ["Si", 0.8715, 0.1228, 0.3792], ["Si", 0.6287, 0.8728, 0.3747], ["Si", 0.8747, 0.6273, 0.3758], ["Si", 0.9974, 0.2475, 0.3369], ["Si", 0.2463, 0.994, 0.3383], ["Si", 0.0027, 0.7532, 0.3364], ["Si", 0.2466, 0.4952, 0.336], ["Si", 0.4989, 0.2467, 0.3364], ["Si", 0.7505, 0.0011, 0.3346], ["Si", 0.4944, 0.7445, 0.3375], ["Si", 0.7466, 0.497, 0.3373], ["Si", 0.125, 0.125, 0.2945], ["Si", 0.375, 0.375, 0.2945], ["Si", 0.125, 0.625, 0.2945], ["Si", 0.375, 0.875, 0.2945], ["Si", 0.625, 0.125, 0.2945], ["Si", 0.875, 0.375, 0.2945], ["Si", 0.625, 0.625, 0.2945], ["Si", 0.875, 0.875, 0.2945], ["Si", 0.0, 0.0, 0.2524], ["Si", 0.25, 0.25, 0.2524], ["Si", 0.0, 0.5, 0.2524], ["Si", 0.25, 0.75, 0.2524], ["Si", 0.5, 0.0, 0.2524], ["Si", 0.75, 0.25, 0.2524], ["Si", 0.5, 0.5, 0.2524], ["Si", 0.75, 0.75, 0.2524], ["Si", 0.125, 0.375, 0.2104], ["Si", 0.375, 0.125, 0.2104], ["Si", 0.125, 0.875, 0.2104], ["Si", 0.375, 0.625, 0.2104], ["Si", 0.625, 0.375, 0.2104], ["Si", 0.875, 0.125, 0.2104], ["Si", 0.625, 0.875, 0.2104], ["Si", 0.875, 0.625, 0.2104], ["Si", 0.0, 0.25, 0.1683], ["Si", 0.25, 0.0, 0.1683], ["Si", 0.0, 0.75, 0.1683], ["Si", 0.25, 0.5, 0.1683], ["Si", 0.5, 0.25, 0.1683], ["Si", 0.75, 0.0, 0.1683], ["Si", 0.5, 0.75, 0.1683], ["Si", 0.75, 0.5, 0.1683], ["Si", 0.125, 0.125, 0.1262], ["Si", 0.375, 0.375, 0.1262], ["Si", 0.125, 0.625, 0.1262], ["Si", 0.375, 0.875, 0.1262], ["Si", 0.625, 0.125, 0.1262], ["Si", 0.875, 0.375, 0.1262], ["Si", 0.625, 0.625, 0.1262], ["Si", 0.875, 0.875, 0.1262], ["Si", 0.0018, 0.9975, 0.0842], ["Si", 0.2459, 0.2567, 0.0859], ["Si", 0.993, 0.5058, 0.0829], ["Si", 0.2493, 0.7522, 0.0838], ["Si", 0.5031, 0.9975, 0.0841], ["Si", 0.7499, 0.2537, 0.0826], ["Si", 0.5065, 0.4974, 0.085], ["Si", 0.7471, 0.7522, 0.083], ["Si", 0.1249, 0.387, 0.0423], ["Si", 0.3781, 0.1316, 0.0476], ["Si", 0.1236, 0.8717, 0.0397], ["Si", 0.383, 0.6273, 0.0455], ["Si", 0.6342, 0.3856, 0.0383], ["Si", 0.8773, 0.1253, 0.0427], ["Si", 0.6302, 0.8825, 0.0384], ["Si", 0.8675, 0.6289, 0.0386], ["Si", 0.03, 0.229, 0.0058], ["Si", 0.2368, 0.0281, 0.0078], ["Si", 0.9718, 0.7728, 0.9977], ["Si", 0.2774, 0.4916, 0.0034], ["Si", 0.4758, 0.2782, 0.0067], ["Si", 0.7774, 0.9915, 0.9964], ["Si", 0.5228, 0.7282, 0.0026], ["Si", 0.7372, 0.5253, 0.9891], ["O", 0.8194, 0.4625, 0.6746], ["O", 0.9822, 0.279, 0.9597], ["O", 0.3998, 0.6539, 0.8811], ["O", 0.7359, 0.6538, 0.806], ["O", 0.2358, 0.1815, 0.7042], ["Al", 0.7862, 0.4818, 0.8886], ["Al", 0.8838, 0.3268, 0.8189], ["O", 0.2119, 0.9112, 0.5983], ["O", 0.2786, 0.9872, 0.7815], ["Al", 0.5381, 0.5152, 0.7079], ["O", 0.3659, 0.3611, 0.4344], ["O", 0.9193, 0.3459, 0.8761], ["O", 0.4725, 0.8018, 0.6489], ["Ta", 0.544, 0.6966, 0.9121], ["O", 0.4949, 0.0295, 0.8192], ["O", 0.4731, 0.1635, 0.7407], ["Al", 0.1281, 0.8483, 0.804], ["O", 0.6864, 0.2775, 0.9019], ["Al", 0.3574, 0.2702, 0.7259], ["O", 0.0023, 0.8333, 0.6125], ["O", 0.8691, 0.0591, 0.547], ["O", 0.1343, 0.9206, 0.9101], ["O", 0.3293, 0.9592, 0.6922], ["O", 0.0887, 0.2078, 0.5399], ["O", 0.8772, 0.8843, 0.984], ["O", 0.6892, 0.0616, 0.8657], ["O", 0.1268, 0.8299, 0.7472], ["Al", 0.7592, 0.0421, 0.8157], ["Al", 0.4752, 0.1725, 0.5826], ["Al", 0.3901, 0.6622, 0.8245], ["Ta", 0.1996, 0.99, 0.7297], ["O", 0.25, 0.4145, 0.5622], ["Al", 0.1354, 0.8597, 0.6435], ["O", 0.0668, 0.2953, 0.8119], ["O", 0.9964, 0.2785, 0.6924], ["Al", 0.4478, 0.9605, 0.6553], ["Al", 0.1758, 0.4162, 0.7953], ["O", 0.4553, 0.7656, 0.9591], ["O", 0.0978, 0.9948, 0.673], ["O", 0.9174, 0.4277, 0.4452], ["O", 0.0031, 0.0519, 0.4652], ["O", 0.5935, 0.8425, 0.8895], ["O", 0.58, 0.9725, 0.6895], ["O", 0.7199, 0.2114, 0.7001], ["O", 0.2709, 0.7446, 0.4691], ["Al", 0.0061, 0.9648, 0.8812], ["O", 0.6463, 0.5768, 0.892], ["O", 0.6669, 0.5294, 0.7407], ["O", 0.5196, 0.2368, 0.9612], ["Ta", 0.7335, 0.1193, 0.5183], ["O", 0.1058, 0.6049, 0.4373], ["O", 0.6716, 0.0972, 0.7742], ["O", 0.4702, 0.9341, 0.4549], ["Ta", 0.8402, 0.3311, 0.7091], ["O", 0.6572, 0.7929, 0.7422], ["O", 0.3092, 0.3415, 0.7731], ["O", 0.625, 0.6331, 0.9762], ["Ta", 0.8606, 0.4152, 0.5012], ["O", 0.258, 0.6508, 0.5458], ["Al", 0.0359, 0.1322, 0.8008], ["O", 0.767, 0.2462, 0.472], ["O", 0.7314, 0.5178, 0.509], ["O", 0.1431, 0.6398, 0.8869], ["Al", 0.5332, 0.1804, 0.7948], ["Al", 0.2437, 0.5455, 0.5904], ["O", 0.7555, 0.4237, 0.8343], ["O", 0.2697, 0.773, 0.8153], ["Al", 0.6548, 0.4921, 0.7965], ["O", 0.8476, 0.2922, 0.5441], ["Al", 0.0432, 0.6719, 0.7571], ["Al", 0.5363, 0.9911, 0.8716], ["O", 0.4641, 0.2991, 0.6117], ["O", 0.7344, 0.0593, 0.9544], ["Ta", 0.096, 0.1711, 0.6602], ["Al", 0.3112, 0.9919, 0.5641], ["Al", 0.4521, 0.4228, 0.6413], ["O", 0.8623, 0.3618, 0.7647], ["O", 0.0088, 0.702, 0.9562], ["O", 0.705, 0.7174, 0.4567], ["O", 0.2577, 0.5522, 0.9575], ["O", 0.7717, 0.8802, 0.8153], ["Al", 0.7666, 0.1313, 0.9081], ["Al", 0.2231, 0.2632, 0.5671], ["Ta", 0.2763, 0.0145, 0.9097], ["Al", 0.6169, 0.1017, 0.7218], ["O", 0.0649, 0.0854, 0.7512], ["O", 0.9312, 0.1026, 0.8984], ["Al", 0.8626, 0.7337, 0.8355], ["Ta", 0.0402, 0.2628, 0.9062], ["O", 0.2176, 0.1879, 0.4636], ["Al", 0.76, 0.6664, 0.7288], ["Al", 0.1227, 0.1042, 0.4961], ["O", 0.3519, 0.5527, 0.6308], ["Al", 0.736, 0.571, 0.6443], ["O", 0.1613, 0.9794, 0.5293], ["O", 0.4196, 0.4158, 0.9074], ["O", 0.2112, 0.7382, 0.6647], ["O", 0.4945, 0.7879, 0.8102], ["O", 0.6195, 0.1146, 0.4342], ["Al", 0.621, 0.6153, 0.4851], ["Ta", 0.2624, 0.526, 0.8992], ["Al", 0.5805, 0.7922, 0.6928], ["O", 0.2004, 0.2335, 0.621], ["Ta", 0.5123, 0.2727, 0.9034], ["O", 0.8881, 0.6069, 0.8746], ["Al", 0.5319, 0.884, 0.5009], ["O", 0.004, 0.7413, 0.8065], ["O", 0.3973, 0.8897, 0.5337], ["O", 0.0125, 0.7488, 0.5412], ["O", 0.928, 0.8265, 0.8793], ["Al", 0.0978, 0.6126, 0.5352], ["O", 0.7944, 0.4784, 0.9462], ["O", 0.313, 0.9901, 0.9654], ["O", 0.0855, 0.5854, 0.5922], ["O", 0.8182, 0.6188, 0.6024], ["O", 0.9138, 0.6653, 0.7287], ["O", 0.6663, 0.9679, 0.5078], ["O", 0.5226, 0.5154, 0.462], ["O", 0.3655, 0.374, 0.9956], ["O", 0.4541, 0.1022, 0.9026], ["Al", 0.3542, 0.739, 0.5142], ["Al", 0.0805, 0.8816, 0.5634], ["Al", 0.9976, 0.693, 0.9034], ["O", 0.567, 0.3453, 0.7833], ["O", 0.1815, 0.1542, 0.8941], ["O", 0.7068, 0.6979, 0.6768], ["O", 0.2841, 0.4797, 0.8353], ["O", 0.3651, 0.9202, 0.8707], ["O", 0.6118, 0.1711, 0.5529], ["Al", 0.3607, 0.6893, 0.6642], ["O", 0.9717, 0.1596, 0.6194], ["O", 0.4946, 0.5455, 0.8085], ["Al", 0.4246, 0.3961, 0.8107], ["O", 0.5888, 0.5011, 0.6538], ["O", 0.1346, 0.1287, 0.9904], ["Al", 0.9558, 0.6865, 0.5941], ["O", 0.5181, 0.7196, 0.509], ["O", 0.4376, 0.0311, 0.6072], ["Al", 0.9495, 0.1867, 0.5673], ["O", 0.0686, 0.9891, 0.8297], ["O", 0.4642, 0.2643, 0.8428], ["O", 0.9981, 0.4997, 0.5181], ["O", 0.8705, 0.8753, 0.4335], ["Al", 0.6492, 0.7884, 0.7955], ["O", 0.1541, 0.3902, 0.9047], ["O", 0.4274, 0.3933, 0.6968], ["O", 0.1212, 0.5377, 0.7676], ["O", 0.8792, 0.1546, 0.8156], ["O", 0.4603, 0.6575, 0.7073], ["Al", 0.3814, 0.9082, 0.8144], ["O", 0.3362, 0.1532, 0.5525]]}, "definitions": "The barrier for holes is the channel's valence edge less the insulator's, and that for electrons is the insulator's conduction edge less the channel's. By our own rule, the glass's valence edge passes over one filled level for every 20 anions, which in oxides usually puts it 0.2 to 0.7 eV under the highest, and with nitrogen can put it further. Its conduction edge passes over up to as many empty levels that are spread over fewer than ten atoms.", "run_times": ["r²SCAN and HSE06 on the channel's crystal in our DFT code (8 atoms): 26 s on 16 vCPUs (Intel Xeon).", "melt, quench and vibrations of the glass with PET-MAD, 6 runs (119 atoms): 1,177 to 2,408 s each on 4 vCPUs (AMD EPYC, Intel Xeon).", "r²SCAN relaxation of the glass in our DFT code, 6 runs (119 atoms): 113 to 443 s each on 16 vCPUs (AMD EPYC, Intel Xeon).", "levels of the glass in our DFT code, once with HSE06 and twice with dielectric-dependent PBE0, 6 runs (119 atoms): 193 to 352 s each on 16 vCPUs (AMD EPYC, Intel Xeon).", "melt and quench of the insulator on the channel with PET-MAD, 10 runs (239 atoms): 694 to 1,886 s each on 16 vCPUs (AMD EPYC, Intel Xeon).", "r²SCAN relaxation of the stack in our DFT code, 10 runs (239 atoms): 108 to 415 s each on 16 vCPUs (AMD EPYC, Intel Xeon)."]}